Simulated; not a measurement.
{"formula": "Cd0.875Cr0.125Se", "space_group": "P6_3mc", "property": "random alloy", "of": {"alloy": "Cd1-xCrxSe", "x": 0.125}, "method": {"name": "r²SCAN+rVV10 on a special quasirandom cell of 64 atoms, at 0 K and without the entropy of mixing; the gap is HSE06's without spin–orbit coupling, from that cell's highest filled level to its lowest empty one", "program": "The DFT code, and icet 4.0 for the arrangement", "known_error": "In our tests on 44 magnetic insulators of 3d metals, HSE06 missed the measured gap, mostly an edge of absorption, by 0.7 eV on average, and was usually too wide."}, "notes": ["The gap is that of one small arrangement, whose outermost levels may lie on a few atoms, so it can differ in a larger cell.", "The cell's spins were started in the ferromagnetic order that was found for CrSe. No other start was tried, so a lower state may exist, and a real alloy's spins may be disordered. The mixing energy is taken from each end member's own lowest state, which for CdSe has no moments.", "Without a U, r²SCAN's gap in a compound with moments on an open d shell can be several times too narrow, or missing.", "HSE06 can hold up the moments of an open d shell, and open a false gap in a compound that is really a metal, or make a real gap far too wide.", "r²SCAN+rVV10 can choose the wrong magnetic order for an end member, or give one to a crystal that really has none.", "The cell holds only 4 Cr atoms, so it is a rough stand-in for a random alloy.", "The distances are means over each shared site's 4 nearest atoms.", "The formation energy is relative to hcp Cd, antiferromagnetic bcc Cr and trigonal Se."], "structure": {"cell": {"a": 4.279, "c": 7.01}, "sites": [[{"Cd": 0.875, "Cr": 0.125}, "2b", "1/3", "2/3", 0], ["Se", "2b", "1/3", "2/3", 0.3743]], "relaxed_in": "r²SCAN+rVV10", "starting_structure": "one between the relaxed CdSe and CrSe, both begun in the structure of CdSe, which is a measured one from the Crystallography Open Database"}, "values": {"band_gap_eV": 1.14, "mixing_energy_meV_per_atom": 21.3, "interaction_parameter_eV_per_shared_site": 0.39, "formation_energy_eV_per_atom": -0.675, "net_spin_moment_μB_per_atom": 0.25, "mean_sizes_of_spin_moments_in_atomic_spheres_μB": {"Cr": 3.45}, "density_g_per_cm3": 5.5, "volume_Å3_per_atom": 27.77, "volume_above_vegards_law_percent": -0.1, "mean_nearest_neighbour_distances_Å": {"Cd–Se": 2.64, "Cr–Se": 2.52}}, "ground_state": {"method": "r²SCAN+rVV10", "program": "dft", "energy_above_hull_meV_per_atom": 52}, "notes_on_the_results": {"notes": ["Among measured and predicted phases the hull is of CdSe (P6_3mc), CdCr2Se4 (Fd-3m) and Cr, and lies 31 meV per atom below the end members in this structure, from which the mixing energy is taken.", "The structure is the supercell's average, in CdSe's symmetry, and the atoms lie up to 0.35 Å from its sites. A learned potential took the relaxation's first steps, and DFT finished it."]}, "run_times": {"this_property": ["r²SCAN+rVV10 single point, 2 runs (4 atoms): 6 s (486 k-points) and 10 s (108 k-points, spin-polarised) on 4 vCPUs (AMD EPYC).", "r²SCAN+rVV10 relaxation (4 atoms, 108 k-points, 5 steps): 6 s on 4 vCPUs (AMD EPYC 9R45).", "r²SCAN+rVV10 single point with band energies, 2 runs (4 atoms, 108 k-points): 7 s (bands at 3 k-points) and 12 s (bands at 64 k-points) on 4 vCPUs (Intel Xeon).", "The learned potential PET-OMat, first guess at the structure, which DFT may not use (4 atoms): 9 s on 4 vCPUs (AMD EPYC).", "r²SCAN+rVV10 single point, 8 runs (spin-polarised): from 13 s (4 atoms, 486 k-points, light settings) to 26 s (8 atoms, 243 k-points, light settings) on 4 vCPUs (Intel Xeon), summing to 2.4 min.", "r²SCAN+rVV10 single point, 6 runs (spin-polarised): from 5 s (8 atoms, 300 k-points, light settings) to 5.7 min (64 atoms, 4×4×4 k-mesh) on 16 vCPUs, summing to 6.8 min.", "r²SCAN+rVV10 relaxation, 6 runs (spin-polarised): from 5 s (4 atoms, 486 k-points, 5 steps) to 26 min (64 atoms, 3×3×3 k-mesh, 6 steps) on 16 vCPUs, summing to 28 min.", "r²SCAN+rVV10 single point with band energies, 6 runs (spin-polarised): from 10 s (4 atoms, 2,890 k-points, bands at 218 k-points) to 28 min (64 atoms, 4×4×4 k-mesh, bands at 30 k-points) on 16 vCPUs, summing to 80 min.", "The learned potential PET-OMat, relaxations of the shaken end members, with the choice of their supercell (64 atoms): 26 s on 4 vCPUs (AMD EPYC).", "icet and the learned potential PET-OMat, search for a special quasirandom structure, and its relaxation to start DFT from (64 atoms): 25 s on 4 vCPUs (AMD EPYC).", "r²SCAN+rVV10 relaxation, unconverged, 2 runs (64 atoms, 3×3×3 k-mesh, spin-polarised, 6 steps): 14 to 31 min each on 16 vCPUs.", "HSE06 single point with band energies (64 atoms, 4 k-points, bands at 3 k-points, spin-polarised): 15 min on 32 vCPUs (Intel Xeon).", "Together these used 51 vCPU-hours.", "Its runs, timed or not, include those on its pure end members."]}}